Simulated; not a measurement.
{"formula": "Ca6Ni2Sn", "space_group": "Immm", "property": "relaxed structure and formation energy", "method": {"name": "r²SCAN", "program": "dft", "known_error": "On alloys and other crystals with few anions or none in our tests, it missed measured formation enthalpies by 0.05 eV per atom and volumes by 1.5% on average. Its competing phases and elements may have used any of our builds. Put on one zero, their energies agreed within 0.13 meV per atom in nine of ten, but about one magnetic run in fifty ended in another state."}, "notes": ["A learned potential took the relaxation's first steps, and DFT finished it. No distortion of lower symmetry was looked for, except any that an order of spins or orbitals brings, so the crystal may be unstable against one.", "The values with spin–orbit coupling rest on a further run, with no atom moved. All the others leave it out.", "The hull is built from a list of measured and predicted phases of these elements, in the same method. Most of those were relaxed by a learned potential and then loosely by DFT, which in a few left the potential's cell as it was.", "In our tests the cohesive energies of 22 transition metals missed by 0.4 eV per atom on average, and a compound carries its elements' errors in proportion.", "The states at the Fermi level are averaged over about 0.1 eV.", "A label such as Ca1 counts that element's sites, in the structure's order.", "The formation energy is relative to fcc Ca, ferromagnetic fcc Ni and grey Sn.", "Our list of phases has no other structure of this formula, so none was compared.", "r²SCAN puts grey tin, the reference for Sn, about 0.1 eV per atom too far below white tin, the metal (against the real difference in Mehl et al., arXiv:2010.07168). So a metal's formation energy can be about 0.1 eV too high for each Sn atom, as our fit to measured intermetallics also finds, with a wide scatter. That changes its energy above the hull only where elemental Sn is a competing phase."], "structure": {"cell": {"a": 9.709, "b": 9.869, "c": 10.533}, "sites": [["Ca", "8l", 0, 0.295, 0.235], ["Ca", "8m", 0.196, 0, 0.1763], ["Ca", "8n", 0.2899, 0.3158, 0], ["Ni", "4g", 0, 0.1178, 0], ["Ni", "4i", 0, 0, 0.3914], ["Sn", "2b", 0, 0.5, 0.5], ["Sn", "2d", 0.5, 0, 0.5]], "relaxed_in": "r²SCAN", "before_relaxation": {"source": "a calculated one from the Alexandria database", "space_group": "Immm", "cell": {"a": 9.738, "b": 9.868, "c": 10.59}, "sites": [["Ca", "8l", 0, 0.2949, 0.2359], ["Ca", "8m", 0.1959, 0, 0.176], ["Ca", "8n", 0.289, 0.3158, 0], ["Ni", "4g", 0, 0.1217, 0], ["Ni", "4i", 0, 0, 0.3889], ["Sn", "2b", 0, 0.5, 0.5], ["Sn", "2d", 0.5, 0, 0.5]]}}, "values": {"formation_energy_eV_per_atom": -0.246, "energy_above_hull_meV_per_atom": 67, "cohesive_energy_eV_per_atom": 3.03, "band_gap_eV": 0.0, "states_at_fermi_level_per_eV_per_atom": 0.46, "unenhanced_sommerfeld_coefficient_mJ_per_K2_per_mol_of_atoms": 1.09, "density_g_per_cm3": 3.14, "volume_Å3_per_atom": 28.04, "magnetic_order": "none", "formation_energy_with_spin_orbit_eV_per_atom": -0.246, "band_gap_with_spin_orbit_eV": 0.0, "states_at_fermi_level_with_spin_orbit_per_eV_per_atom": 0.47, "dimensions_of_bonding": 3, "is_polar": false, "nearest_neighbours_Å": {"Ni–Ni": 2.29, "Ca–Ni": 2.9, "Ca–Sn": 3.2}, "neighbours": {"Ca1": "2 Ni at 3.03 and 3.35 Å, 2 Sn at 3.20 and 3.45 Å and 8 Ca at 3.53 to 3.75 Å", "Ca2": "3 Ni (2 at 2.90 and 1 at 2.96 Å), 1 Sn at 3.49 Å and 10 Ca at 3.53 to 3.87 Å", "Ca3": "3 Ni (2 at 2.96 and 1 at 3.43 Å, the nearest two 45° apart), 2 Sn at 3.35 and 3.73 Å and 9 Ca at 3.63 to 3.87 Å", "Ni1 and Ni2": "1 Ni at 2.29 to 2.32 Å and 8 Ca (6 at 2.90 to 3.03 and 2 at 3.35 to 3.43 Å)", "Sn1": "12 Ca (4 at 3.45, 4 at 3.49 and 4 at 3.73 Å) [icosahedron]", "Sn2": "8 Ca (4 at 3.20 and 4 at 3.35 Å)"}, "shortest_distances_of_other_pairs_Å": {"Ni–Sn": 3.77}, "lowest_mixture_of_other_formulas": [{"formula": "Ca3Ni2", "space_group": "C2/m", "share_of_atoms": 0.556, "formation_energy_eV_per_atom": -0.102, "structure_is_from": "our own calculations"}, {"formula": "Ca2Sn", "space_group": "Pnma", "share_of_atoms": 0.333, "formation_energy_eV_per_atom": -0.766, "structure_is_from": "the Materials Project"}, {"formula": "Ca", "share_of_atoms": 0.111}], "energy_above_that_mixture_meV_per_atom": 67}, "notes_on_the_results": {"notes": ["The relaxed crystal is itself among the listed phases, one from Alexandria.", "No lower state came from starting with parallel or opposed spins."]}, "run_times": {"relaxation_and_ground_state": ["The learned potential PET-OMat, first guess at the structure, which DFT may not use (18 atoms): 9 s on 4 vCPUs (AMD EPYC).", "r²SCAN single point, 3 runs (18 atoms): from 29 s (72 k-points, light settings) to 67 s (3×3×3 k-mesh, spin-polarised) on 4 vCPUs (Intel Xeon), summing to 2.1 min.", "r²SCAN single point, 9 runs: from 21 s (18 atoms, 192 k-points) to 2.2 min (18 atoms, 4×4×4 k-mesh, spin-polarised, light settings) on 16 vCPUs (Intel Xeon), summing to 7.1 min.", "r²SCAN relaxation (18 atoms, 96 k-points, 5 steps): 51 s on 16 vCPUs (Intel Xeon).", "r²SCAN single point with band energies (18 atoms, 96 k-points, bands at 107 k-points): 34 s on 16 vCPUs (Intel Xeon).", "r²SCAN single point with density of states (18 atoms, 45 k-points, 360-point k-mesh for the density of states): 19 s on 16 vCPUs (Intel Xeon).", "r²SCAN+SOC single point with density of states (18 atoms, 45 k-points, 360-point k-mesh for the density of states): 84 s on 16 vCPUs (Intel Xeon).", "Together these used 2.9 vCPU-hours."]}}